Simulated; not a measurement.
{"formula": "ZnZrCl6", "space_group": "P-31c", "property": "effective masses", "method": {"name": "r²SCAN+rVV10 without spin–orbit coupling or phonons, as the bare bands' conductivity masses, averaged over each edge's carriers at 300 K", "program": "The DFT code and BoltzTraP2 26.3.1"}, "notes": ["A carrier's mass is the harmonic mean over directions.", "The distance to the next band is the least at one k-point, among the states within 0.1 eV of the edge.", "Spin–orbit coupling splits a degenerate valence top, and can make the holes' density-of-states mass lighter.", "Coordinates of k are in the reciprocal axes of the conventional cell.", "The remaining notes are on the crystal's structure and ground state.", "The gap of a halide in r²SCAN+rVV10 is typically 25 to 35% too narrow, by our tests."], "caution": "Some of these results are doubtful; see the notes after them.", "values": {"electron_mass_mₑ": 3.8, "electron_masses_by_direction_mₑ": {"in the ab plane": 2.8, "along c": 12}, "electron_density_of_states_mass_mₑ": 3.7, "effective_density_of_conduction_states_at_300_K_per_cm3": 1.8e+20, "conduction_bottom_at": "Γ", "distance_to_the_next_conduction_band_eV": 0.0, "hole_mass_mₑ": 5.6, "hole_masses_by_direction_mₑ": {"in the ab plane": 4.3, "along c": 15}, "hole_density_of_states_mass_mₑ": 14, "effective_density_of_valence_states_at_300_K_per_cm3": 1.3e+21, "valence_top_at": "near k = (0.66, −0.32, 0.14)", "distance_to_the_next_valence_band_eV": 0.0}, "structure": {"cell": {"a": 6.249, "c": 11.737}, "sites": [["Zn", "2a", 0, 0, 0.25], ["Zr", "2c", "1/3", "2/3", 0.25], ["Cl", "12i", 0.019, 0.3312, 0.1297]], "relaxed_in": "r²SCAN+rVV10", "starting_structure": "a calculated one, made by putting other elements into a structure from the Materials Project or the Crystallography Open Database and relaxing it with the learned potential PET-OMat"}, "ground_state": {"method": "r²SCAN+rVV10", "program": "dft", "energy_above_hull_meV_per_atom": 8, "magnetic_order": "none"}, "notes_on_the_results": {"notes": ["Two bands meet at the valence top, to within 5 meV."], "on_the_method": {"known_error": "We have no test on bands as narrow as its electrons' and holes', whose masses depend strongly on the functional, and whose real carriers often hop as small polarons."}}, "run_times": {"this_property": ["r²SCAN+rVV10 single point with band energies, 4 runs (16 atoms, 32 k-points): from 6 s (bands at 1 k-point) to 1.8 min (bands at 155 k-points) on 4 vCPUs, summing to 2.5 min.", "r²SCAN+rVV10 single point with band energies, 2 runs (16 atoms, 32 k-points, bands at 320 k-points): 20 s each on 16 vCPUs (Intel Xeon).", "BoltzTraP2, band interpolation and Boltzmann transport (16 atoms, 16 bands, 189 irreducible k-points): 8 s on 4 vCPUs (AMD EPYC).", "Together these used 21 vCPU-minutes."]}}